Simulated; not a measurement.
{"formula": "YCoAl11", "space_group": "C2/m", "property": "electric field gradients and quadrupole couplings", "method": {"name": "r²SCAN", "program": "dft", "known_error": "In our tests on 74 crystals, 83 quadrupole couplings of various elements lay typically 10% from the measured ones, and within 25% four times in five, though small ones can be far off."}, "notes": ["The gradients are for atoms at rest. Vzz is the tensor's principal value of largest size. A coupling is the size of eQVzz/h, for the isotope's tabulated quadrupole moment Q (Stone, IAEA, INDC(NDS)-0833, 2021). A site's number counts its element's sites in the structure's order.", "The remaining notes are on the crystal's structure and ground state.", "r²SCAN puts the magnetic metals Cr, Fe and Co too low in energy beside many of their compounds, so one that has been made can seem unstable, most of all where that element is among its competing phases."], "caution": "Some of these results are doubtful; see the notes after them.", "values": {"sites": {"Y": {"Vzz_1e21_V_per_m2": -1.63, "asymmetry": 0.03}, "Co": {"Vzz_1e21_V_per_m2": null}, "Al1": {"Vzz_1e21_V_per_m2": -1.83, "asymmetry": 0.88, "Vzz_axis": "towards a neighbouring Co", "isotope": "27Al", "quadrupole_coupling_size_MHz": 6.49, "highest_NQR_line_MHz": 1.75}, "Al2": {"Vzz_1e21_V_per_m2": 1.21, "asymmetry": 0.76, "Vzz_axis": "at 83° to its shortest bond (to Al)", "isotope": "27Al", "quadrupole_coupling_size_MHz": 4.3, "highest_NQR_line_MHz": 1.19}, "Al3": {"Vzz_1e21_V_per_m2": 1.84, "asymmetry": 0.56, "Vzz_axis": "at 83° to its shortest bond (to Co)", "isotope": "27Al", "quadrupole_coupling_size_MHz": 6.52, "highest_NQR_line_MHz": 1.85}, "Al4": {"Vzz_1e21_V_per_m2": -1.27, "asymmetry": 0.88, "Vzz_axis": "at 33° to its shortest bond (to Co)", "isotope": "27Al", "quadrupole_coupling_size_MHz": 4.52, "highest_NQR_line_MHz": 1.22}}}, "structure": {"cell": {"a": 5.105, "b": 12.491, "c": 7.055, "beta": 109.68}, "sites": [["Y", "2a", 0, 0, 0], ["Co", "2d", 0, 0.5, 0.5], ["Al", "2c", 0, 0, 0.5], ["Al", "4e", 0.25, 0.25, 0], ["Al", "8j", 0.1064, 0.3926, 0.2306], ["Al", "8j", 0.1881, 0.1727, 0.3605]], "relaxed_in": "r²SCAN", "starting_structure": "a calculated one from the Alexandria database"}, "ground_state": {"method": "r²SCAN", "program": "dft", "energy_above_hull_meV_per_atom": 74, "magnetic_order": "none"}, "notes_on_the_results": {"notes": ["In 10²¹ V/m², Vzz comes out as +0.61 (asymmetry 0.26) at Co. That isn't given as a value, since it changes much with the k-points.", "By Löwdin's projections, Al1's p orbital along the axis of Vzz holds 0.82 electrons, and the two across it 0.73 each on average; Al3's p orbital along the axis of Vzz holds 0.69 electrons, and the two across it 0.76 each on average; Al4's p orbital along the axis of Vzz holds 0.76 electrons, and the two across it 0.66 each on average. These counts move charge from anions to cations, so they compare only between sites with like neighbours, and to about 0.03 electron. In our tests an imbalance of under 0.2 electron followed the gradient poorly.", "At Y, a coarser mesh of k-points may change the gradient by up to a quarter, or by 0.04 × 10²¹ V/m² where it is small.", "Where the asymmetry is near 1, Vzz's sign and axis say little."]}, "run_times": {"this_property": ["r²SCAN single point with electric field gradients, 2 runs (13 atoms): 11 s (450 k-points) and 16 s (900 k-points) on 16 vCPUs (AMD EPYC).", "r²SCAN single point (13 atoms, 450 k-points): 17 s on 16 vCPUs (AMD EPYC).", "Together these used 12 vCPU-minutes."]}}